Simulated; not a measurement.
{"formula": "CaPt2AlSi", "space_group": "P4/nmm", "property": "electron–phonon coupling and superconductivity", "method": {"name": "An attempt at harmonic phonons and their coupling to the electrons by linear response in PBEsol, with spin–orbit coupling, and then at the isotropic Eliashberg equations, with an assumed μ* of 0.13, the conventional value (arXiv:cond-mat/9604124), which we take at the phonons' root mean square energy", "program": "dft"}, "notes": ["The second relaxation has no spin–orbit coupling.", "It's in PBEsol since we don't run r²SCAN's linear response with spin–orbit coupling."], "caution": "Some of these results are doubtful; see the notes after them.", "structure": {"origin_choice": 2, "cell": {"a": 4.146, "c": 10.418}, "sites": [["Ca", "2c", 0.25, 0.25, 0.2446], ["Pt", "2a", 0.75, 0.25, 0], ["Pt", "2c", 0.25, 0.25, 0.642], ["Al", "2b", 0.75, 0.25, 0.5], ["Si", "2c", 0.25, 0.25, 0.8729]], "relaxed_in": "r²SCAN", "starting_structure": "a calculated one from the Open Quantum Materials Database"}, "values": {"electron_phonon_coupling_lambda": null, "superconducting_temperature_K": null}, "ground_state": {"method": "r²SCAN", "program": "dft", "energy_above_hull_meV_per_atom": 1, "magnetic_order": "none"}, "notes_on_the_results": {"notes": ["No value is given. Its phonons are real at the calculated wavevectors but come out imaginary between them, as they do in a crystal that is nearly unstable, or on a mesh that is too coarse. There were 2 runs, in which the phonons' mesh, the k-points and the Fermi surface's mesh stood for supercells of the following widths. At 12, 35 and 93 Å, some phonons came out imaginary between the calculated wavevectors, and λ was 0.65. At 16, 31 and 94 Å, some phonons came out imaginary between the calculated wavevectors, and λ was 0.93. No larger mesh was tried, by our limits on a calculation's memory and time.", "The run's numbers follow all the same. They may be far off.", "The DFT code relaxed the crystal again in PBEsol, where its volume is 1.3% smaller. Linear response gave its harmonic phonons and their coupling to the electrons, with spin–orbit coupling, on a mesh that stands for a supercell 16 Å wide. The electrons' smearing of 0.4 eV, with which the phonons were calculated, can hide a weak charge-density wave. For the sums over the Fermi surface, the phonons and their coupling were interpolated onto a much denser mesh.", "Coupling: λ = 0.93, with 0.56 states per eV per atom at PBEsol's Fermi level. The phonons that couple have a logarithmic mean of 5.6 meV and a root mean square of 14.4 meV, so λ⟨ω²⟩ = 193 meV². That product goes inversely as the mass of the atoms that move, so it weighs light atoms most, and compares the strength of scattering only between crystals of like masses. The highest phonon is 46.0 meV.", "Phonons under 6.9 meV give half of λ. By wavevector, the 28% of the zone that couples most strongly gives half. The three lowest of the 30 branches give 59%. By the atoms that move, Ca gives 0.05, Pt gives 0.73, Al gives 0.05 and Si gives 0.09.", "Transition: the isotropic Eliashberg equations give 3.0 K with an assumed repulsion of μ* = 0.13 at the phonons' root mean square energy, 3.8 K with 0.10 and 2.3 K with 0.16. McMillan's formula gives 3.4 K, and Allen and Dynes's 3.6 K.", "The anisotropic equations, which let the gap vary over the Fermi surface as it can in a clean crystal, and follow the density of states away from the Fermi level, give 3.2 K. At a quarter of that temperature, the middle 90% of the states at the Fermi level have gaps of 0.36 to 0.76 meV, a spread of 82% of their mean.", "The coupling makes the electrons 1 + λ = 1.93 times as heavy, and with that their heat capacity over the temperature is γ = 12.80 mJ/(mol K²) per formula unit. The bands alone give a plasma energy of E = 4.3 eV and a Fermi speed of v = 0.47 × 10⁶ m/s, in the mean over directions. Without defects, the London penetration depth is then ħc√(1 + λ)/E = 64 nm. Mitrović's fit gives a superconducting gap of Δ = 0.482 meV for the isotropic transition, and so a coherence length of ħv/(πΔ(1 + λ)) = 106 nm.", "With an eighth of the points on the mesh for the Fermi surface, λ comes out 12% higher, and the transition within 0.1 K. That is usually mostly the coarser mesh's own error, and no error bar. The full mesh's density of states is within 3% of the converged one. These numbers are from the run at 16, 31 and 94 Å. At q = (0, 0, 0.5), q = (0.5, 0, 0.5) and q = (0.5, 0.5, 0.5) in the reciprocal axes of the cell that is given, where a distortion would double the primitive cell, the phonons are merely interpolated, so an instability there could be missed. The usual correction of the interpolated phonons, from a finer mesh of k-points, couldn't be had, so they are interpolated plainly, which can put λ a fifth or more off."], "on_the_method": {"known_error": "In our tests on 11 heavy superconductors it gave 0.4 to 3.4 times the measured transition temperatures, and typically 0.8 times. Those runs had passed the checks that this one failed."}}, "run_times": {"this_property": ["PBEsol single point, 2 runs (10 atoms): 6 s (64 k-points) and 12 s (486 k-points) on 4 vCPUs (Intel Xeon).", "PBEsol relaxation (10 atoms, 256 k-points, 5 steps): 15 s on 4 vCPUs (Intel Xeon).", "PBEsol+SOC DFPT electron–phonon coupling with its ground state, Boltzmann resistivity and Eliashberg equations, 2 runs (10 atoms): 44 min (128 k-points, 16-point q-mesh, 3,456-point fine k- and q-mesh) and 95 min (216 k-points, 8-point q-mesh, 4,096-point fine k- and q-mesh) on 60 vCPUs (Intel Xeon).", "Together these used 139 vCPU-hours."]}}